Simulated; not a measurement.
{"formula": "Rb2CO3", "space_group": "Pnma", "property": "Bader charges", "method": {"name": "r²SCAN, with Bader's analysis of the density", "program": "our DFT code", "known_error": "In our tests on over 100 crystals, our DFT code's and VASP's mean charges of an element differed by 0.01 e in the median, and by about 0.3 e at most, in perchlorates, where our DFT code's match a calculation with all the electrons."}, "notes": ["A Bader charge is not an oxidation state: in a salt it's usually smaller, and in an alloy it also counts how the atoms share the space.", "Our own script averages the atoms' charges, and gives any maximum of the density on a bond between two like atoms of a non-metal or metalloid to those atoms.", "The remaining notes are on the crystal's structure and ground state.", "The gap in r²SCAN is typically 20 to 30% too narrow, by our tests."], "structure": {"cell": {"a": 7.484, "b": 5.952, "c": 9.98}, "sites": [["Rb", "4c", 0.0329, 0.25, 0.2265], ["Rb", "4c", 0.1841, 0.25, 0.5823], ["C", "4c", 0.2568, 0.25, 0.9176], ["O", "4c", 0.3221, 0.25, 0.0379], ["O", "8d", 0.2258, 0.0618, 0.8575]], "relaxed_in": "r²SCAN", "starting_structure": "a calculated one from the Materials Project"}, "values": {"mean_charges_e": {"Rb": 0.88, "C": 2.3, "O": -1.35}, "mean_basin_volumes_Å3": {"Rb": 26.3, "C": 3.6, "O": 17.7}}, "ground_state": {"method": "r²SCAN", "program": "our DFT code", "energy_above_hull_meV_per_atom": 0, "magnetic_order": "none"}, "run_times": {"this_property": ["Our DFT code, r²SCAN single point with Bader charges (24 atoms, 90 k-points): 15 s on 16 vCPUs (AMD EPYC)."]}}